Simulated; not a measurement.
{"formula": "Ba2NF", "space_group": "I4_1/amd", "property": "effective masses", "method": {"name": "r²SCAN without spin–orbit coupling or phonons, as the bare bands' conductivity masses, averaged over each edge's carriers at 300 K", "program": "The DFT code and BoltzTraP2 26.3.1"}, "notes": ["A carrier's mass is the harmonic mean over directions.", "The distance to the next band is the least at one k-point, among the states within 0.1 eV of the edge.", "Coordinates of k are in the reciprocal axes of the conventional cell."], "caution": "Some of these results are doubtful; see the notes after them.", "values": {"electron_mass_mₑ": 0.47, "electron_masses_by_direction_mₑ": {"in the ab plane": 0.36, "along c": 1.2}, "electron_density_of_states_mass_mₑ": 0.53, "effective_density_of_conduction_states_at_300_K_per_cm3": 9.5e+18, "conduction_bottom_at": "Γ", "distance_to_the_next_conduction_band_eV": 0.75, "hole_mass_mₑ": 0.77, "hole_masses_by_direction_mₑ": {"in the ab plane": 0.55, "along c": 3.7}, "hole_density_of_states_mass_mₑ": 2.4, "effective_density_of_valence_states_at_300_K_per_cm3": 9.3e+19, "valence_top_at": "near k = (0, 0, 0.56)", "distance_to_the_next_valence_band_eV": 0.0}, "structure": {"origin_choice": 2, "cell": {"a": 5.678, "c": 11.489}, "sites": [["Ba", "8e", 0, 0.25, 0.1055], ["N", "4a", 0, 0.75, 0.125], ["F", "4b", 0, 0.25, 0.375]], "relaxed_in": "r²SCAN", "starting_structure": "a calculated one from the Alexandria database"}, "ground_state": {"method": "r²SCAN", "program": "dft", "energy_above_hull_meV_per_atom": 42, "magnetic_order": "none"}, "notes_on_the_results": {"notes": ["Two bands meet at the valence top, to within 5 meV.", "The gap of these bands, 0.54 eV, is well under HSE06's with spin–orbit coupling, 1.15, so their edges may be other states than the real ones, or have other shapes.", "The remaining notes are on the crystal's structure and ground state.", "The crystal lies 42 meV per atom above another structure of this formula, one from the Materials Project in space group R-3m.", "At its size, the gap in r²SCAN is typically 20 to 40% too narrow, by our tests, and can be under half the real one."], "on_the_method": {"known_error": "These bands' gap is far from HSE06's, which our tests don't cover, and a light band's mass can then be off by a factor of two or more."}}, "run_times": {"this_property": ["r²SCAN single point with band energies, 3 runs (8 atoms, 147 k-points): from 7 s (bands at 1 k-point) to 20 s (bands at 142 k-points) on 4 vCPUs (AMD EPYC), summing to 39 s.", "r²SCAN single point with band energies, 4 runs (8 atoms, 147 k-points): from 5 s to 8 s (both of those: bands at 320 k-points) on 16 vCPUs (AMD EPYC), summing to 26 s.", "BoltzTraP2, band interpolation and Boltzmann transport (8 atoms, 7 bands, 651 irreducible k-points): 23 s on 4 vCPUs (AMD EPYC).", "Together these used 11 vCPU-minutes."]}}